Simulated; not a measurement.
{"formula": "Mg5Au6Ge", "space_group": "Cmmm", "property": "relaxed structure and formation energy", "method": {"name": "r²SCAN", "program": "dft", "known_error": "On alloys and other crystals with few anions or none in our tests, it missed measured formation enthalpies by 0.05 eV per atom and volumes by 1.5% on average. Its competing phases and elements may have used any of our builds. Put on one zero, their energies agreed within 0.13 meV per atom in nine of ten, but about one magnetic run in fifty ended in another state."}, "notes": ["A learned potential took the relaxation's first steps, and DFT finished it. No distortion of lower symmetry was looked for, except any that an order of spins or orbitals brings, so the crystal may be unstable against one.", "The values with spin–orbit coupling rest on a further run, with no atom moved. All the others leave it out.", "The hull is built from a list of measured and predicted phases of these elements, in the same method. Most of those were relaxed by a learned potential and then loosely by DFT, which in a few left the potential's cell as it was.", "In our tests the cohesive energies of 22 transition metals missed by 0.4 eV per atom on average, and a compound carries its elements' errors in proportion.", "The states at the Fermi level are averaged over about 0.1 eV.", "A label such as Mg1 counts that element's sites, in the structure's order.", "The formation energy is relative to hcp Mg, fcc Au and diamond Ge.", "Our list of phases has no other structure of this formula, so none was compared."], "values": {"formation_energy_eV_per_atom": -0.469, "energy_above_hull_meV_per_atom": 58, "cohesive_energy_eV_per_atom": 3.22, "band_gap_eV": 0.0, "states_at_fermi_level_per_eV_per_atom": 0.29, "unenhanced_sommerfeld_coefficient_mJ_per_K2_per_mol_of_atoms": 0.68, "density_g_per_cm3": 10.85, "volume_Å3_per_atom": 17.55, "magnetic_order": "none", "formation_energy_with_spin_orbit_eV_per_atom": -0.473, "band_gap_with_spin_orbit_eV": 0.0, "states_at_fermi_level_with_spin_orbit_per_eV_per_atom": 0.3, "dimensions_of_bonding": 3, "is_polar": false, "nearest_neighbours_Å": {"Mg–Au": 2.8, "Au–Ge": 2.86}, "neighbours": {"Mg1": "8 Au (4 at 2.81 and 4 at 2.87 Å), 4 Mg at 3.27 Å and 2 Ge at 3.32 Å", "Mg2": "8 Au (2 at 2.80, 2 at 2.83 and 4 at 2.84 Å) and 6 Mg (2 at 3.22, 2 at 3.27 and 2 at 3.32 Å)", "Mg3": "8 Au (6 at 2.83 and 2 at 2.85 Å), 2 Ge at 3.23 Å and 4 Mg (2 at 3.29 and 2 at 3.32 Å)", "Au1": "6 Mg (2 at 2.81, 2 at 2.83 and 2 at 2.85 Å), 2 Ge at 2.86 Å and 5 Au (1 at 3.23 and 4 at 3.27 Å)", "Au2": "7 Mg at 2.80 to 2.87 Å, 1 Ge at 2.86 Å and 6 Au at 3.20 to 3.33 Å", "Ge": "8 Au at 2.86 Å and 6 Mg (4 at 3.23 and 2 at 3.32 Å)"}, "lowest_mixture_of_other_formulas": [{"formula": "MgAu", "space_group": "Pm-3m", "share_of_atoms": 0.5, "formation_energy_eV_per_atom": -0.61, "structure_is_from": "the Materials Project"}, {"formula": "Mg2Au3", "space_group": "I4/mmm", "share_of_atoms": 0.417, "formation_energy_eV_per_atom": -0.533, "structure_is_from": "Alexandria"}, {"formula": "Ge", "share_of_atoms": 0.083}], "energy_above_that_mixture_meV_per_atom": 58}, "structure": {"cell": {"a": 4.592, "b": 13.802, "c": 6.647}, "sites": [["Mg", "2a", 0, 0, 0], ["Mg", "4i", 0, 0.3317, 0], ["Mg", "4j", 0, 0.3352, 0.5], ["Au", "4l", 0, 0.5, 0.2427], ["Au", "8n", 0, 0.169, 0.2508], ["Ge", "2d", 0, 0, 0.5]], "relaxed_in": "r²SCAN", "before_relaxation": {"source": "a calculated one from the Alexandria database", "space_group": "Cmmm", "cell": {"a": 4.72, "b": 14.095, "c": 6.545}, "sites": [["Mg", "2a", 0, 0, 0], ["Mg", "4i", 0, 0.3317, 0], ["Mg", "4j", 0, 0.3342, 0.5], ["Au", "4l", 0, 0.5, 0.2448], ["Au", "8n", 0, 0.1685, 0.2506], ["Ge", "2d", 0, 0, 0.5]]}}, "notes_on_the_results": {"notes": ["The relaxed crystal is itself among the listed phases, one from Alexandria.", "No lower state came from starting with parallel spins."]}, "run_times": {"relaxation_and_ground_state": ["The learned potential PET-MAD, first guess at the structure, which DFT may not use (12 atoms): 12 s on 4 vCPUs (Intel Xeon).", "r²SCAN single point, 4 runs (12 atoms): from 10 s (144 k-points, light settings) to 27 s (144 k-points, spin-polarised, light settings) on 4 vCPUs (Intel Xeon), summing to 75 s.", "r²SCAN single point (12 atoms, 432 k-points): 14 s on 16 vCPUs (Intel Xeon).", "r²SCAN relaxation, 2 runs (12 atoms): 15 s (192 k-points, 7 steps) and 28 s (432 k-points, 6 steps) on 16 vCPUs (Intel Xeon).", "r²SCAN single point with band energies (12 atoms, 192 k-points, bands at 188 k-points): 13 s on 16 vCPUs (Intel Xeon).", "r²SCAN single point with density of states (12 atoms, 135 k-points, 1,080-point k-mesh for the density of states): 13 s on 16 vCPUs (Intel Xeon).", "r²SCAN+SOC single point with density of states (12 atoms, 135 k-points, 1,080-point k-mesh for the density of states): 67 s on 16 vCPUs (Intel Xeon).", "Together these used 46 vCPU-minutes."]}}